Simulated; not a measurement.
{"formula": "U2Tc3Si5", "space_group": "P4/mnc", "property": "electric field gradients and quadrupole couplings", "method": {"name": "r²SCAN", "program": "dft", "known_error": "In our tests on 74 crystals, none a known magnet or with a U, 83 quadrupole couplings lay typically 10% from the measured ones, but small ones can be far off, and in four salts with nearly degenerate d orbitals Fe's Mössbauer splittings were mostly 1.6 to 3 times too large."}, "notes": ["The gradients are for atoms at rest. Vzz is the tensor's principal value of largest size. A coupling is the size of eQVzz/h, for the isotope's tabulated quadrupole moment Q (Stone, IAEA, INDC(NDS)-0833, 2021). A site's number counts its element's sites in the structure's order.", "Spin–orbit coupling is left out, which can move the gradients at and beside U. In our tests it moved some heavy elements' by next to nothing, and Bi's in Bi₂Se₃ by over half.", "The gradients are those of the magnetic state, whose order, uneven filling of the orbitals or slight distortion can give a site a gradient or an asymmetry that the structure's symmetry forbids. Where it makes a site's atoms differ, the largest is given. An NQR line leaves out the hyperfine field of that order, which would split it.", "The remaining notes are on the crystal's structure and ground state.", "A partly filled 5f shell has several states in r²SCAN, and a calculation can end in one that is up to 0.1 eV per atom above the lowest, with another gap and another ranking of the magnetic orders. In our tests, r²SCAN's volumes for metals with moments on uranium ran from 4% too small to 7% too large.", "DFT can miss strong correlation in the 5f bands of uranium, so the real states at the Fermi level may be quite different.", "r²SCAN can give a metal moments that are too large, or that the real one lacks, and can choose the wrong order."], "caution": "Some of these results are doubtful; see the notes after them.", "structure": {"cell": {"a": 10.987, "c": 5.453}, "sites": [["U", "8h", 0.0742, 0.2357, 0], ["Tc", "4d", 0, 0.5, 0.25], ["Tc", "8h", 0.3561, 0.6236, 0], ["Si", "4e", 0, 0, 0.2459], ["Si", "8g", 0.1725, 0.6725, 0.25], ["Si", "8h", 0.1848, 0.4762, 0]], "relaxed_in": "r²SCAN", "starting_structure": "a calculated one from the Materials Project"}, "values": {"sites": {"U": {"Vzz_1e21_V_per_m2": null}, "Tc1": {"Vzz_1e21_V_per_m2": 5.55, "asymmetry": 0.5, "Vzz_axis": "at right angles to c (towards a neighbouring Si)", "isotope": "99Tc", "quadrupole_coupling_size_MHz": 17.3, "highest_NQR_line_MHz": 2.83}, "Tc2": {"Vzz_1e21_V_per_m2": -5.18, "asymmetry": 0.7, "Vzz_axis": "at right angles to c", "isotope": "99Tc", "quadrupole_coupling_size_MHz": 16.1, "highest_NQR_line_MHz": 2.58}, "Si1": {"Vzz_1e21_V_per_m2": 4.07, "asymmetry": 0.0}, "Si2": {"Vzz_1e21_V_per_m2": 4.35, "asymmetry": 0.57}, "Si3": {"Vzz_1e21_V_per_m2": -4.28, "asymmetry": 0.4}}}, "ground_state": {"method": "r²SCAN", "program": "dft", "energy_above_hull_meV_per_atom": 0, "magnetic_order": "antiferromagnetic", "kind_of_order_is_decided_in_this_method": false}, "notes_on_the_results": {"notes": ["In 10²¹ V/m², Vzz comes out as +23.6 (asymmetry 0.03) at U. That isn't given as a value, since the f shell may be partly filled, and this calculation can't be relied on for which of its orbitals are filled.", "By Löwdin's projections, Tc1's d orbitals hold 6.24 electrons, and dxy + dx²−y² − (dxz + dyz)/2 − dz² is −0.01, with z along the axis of Vzz; Tc2's d orbitals hold 6.31 electrons, and dxy + dx²−y² − (dxz + dyz)/2 − dz² is −0.04, with z along the axis of Vzz. These counts move charge from anions to cations, so they compare only between sites with like neighbours, and to about 0.03 electron. A positive imbalance makes Vzz more positive, but uneven p orbitals, which aren't counted, often outweigh it.", "At Si1, Si2 and Si3, a coarser mesh of k-points may change the gradient by up to a quarter, or by 0.04 × 10²¹ V/m² where it is small.", "The remaining notes are on the crystal's structure and ground state.", "Learned potentials relaxed some other structures of this formula and put them higher, and DFT didn't calculate them, so one may still be lower.", "The ground state's moments on uranium are the spins alone, without the orbital moments that spin–orbit coupling brings. The real moments on uranium, and their order, may be quite different, and in many such metals they vanish.", "The magnetic order is undecided, since the lowest states are too close to rank with confidence."]}, "run_times": {"this_property": ["r²SCAN single point with electric field gradients, 2 runs (40 atoms, spin-polarised): 2.6 min (80 k-points) and 3.9 min (160 k-points) on 16 vCPUs (AMD EPYC).", "r²SCAN single point (40 atoms, 160 k-points, spin-polarised): 16 min on 16 vCPUs (Intel Xeon).", "Together these used 5.9 vCPU-hours."]}}